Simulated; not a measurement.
{"formula": "TiCuSn", "space_group": "P6_3mc", "property": "orbital make-up of the electronic states", "method": {"name": "r²SCAN, with Löwdin's projections of the states", "program": "our DFT code", "known_error": "In our tests on 61 crystals, our DFT code and VASP agreed within 0.05 eV on a centre and 1 point on a share nine times in ten, but another choice of orbitals often changes a share by 10 to 60% of itself, and typically moves a centre by 0.1 eV, or by 0.3 for an early metal's d and 0.7 for a metal's p."}, "notes": ["Our DFT code projects the states on free atoms' orbitals, made orthogonal by Löwdin's method, and our own script averages over energy, so counts and shares are approximate.", "A shell's centre is the mean energy of the middle 80% of its filled states, over all its element's atoms, and its marks are the means around their 10% and 90% points. Its count includes its share of the bonds, so a formally empty shell has one too.", "Energies are from the Fermi level, and states are counted down to −12 eV, or −17 for Ti 3d, Sn 5s and Sn 5p. A shell may have gaps between its marks, so its centre is a mean and needn't be a level. Weight in a distant band can pull a mark far out, and the centre too.", "Densities of states are of both spins, and are converged to about 5%, except beside narrow peaks and in dips. Those at the Fermi level are averaged over about 0.1 eV, so beside a steep edge they take in its tail.", "The rest of the states lies in shells that aren't named, such as most elements' outer s, or in no orbital, as between the atoms. Most metals' empty p shells aren't projected on, so their neighbours' counts and shares take in part of that weight.", "These states are calculated without spin–orbit coupling, which would split Sn 5p."], "caution": "The crystal's structure or ground state is in some doubt; see the notes after the results.", "structure": {"cell": {"a": 4.367, "c": 6.1}, "sites": [["Ti", "2a", 0, 0, 0], ["Cu", "2b", "1/3", "2/3", 0.2004], ["Sn", "2b", "1/3", "2/3", 0.7567]], "relaxed_in": "r²SCAN", "starting_structure": "a calculated one from the Materials Project"}, "values": {"filled_shells": {"Ti 3d": {"electrons_per_atom": 3.0, "centre_eV": -1.76, "lower_mark_eV": -5.1, "upper_mark_eV": -0.3}, "Cu 3d": {"electrons_per_atom": 9.7, "centre_eV": -3.85, "lower_mark_eV": -4.6, "upper_mark_eV": -2.8}, "Sn 5s": {"electrons_per_atom": 1.4, "centre_eV": -8.59, "lower_mark_eV": -10.1, "upper_mark_eV": -4.2}, "Sn 5p": {"electrons_per_atom": 3.3, "centre_eV": -3.62, "lower_mark_eV": -6.2, "upper_mark_eV": -1.3}}, "states_at_the_fermi_level_per_eV_per_atom": 0.39, "mean_states_per_eV_per_atom_in_ranges_from_the_fermi_level": {"−1.5 to 0 eV": 0.55, "−0.3 to 0 eV": 0.43, "0 to 0.3 eV": 0.51, "0 to 1.5 eV": 0.95}, "shares_at_the_fermi_level_percent": {"Ti 3d": 81, "Cu 3d": 6, "Sn 5p": 5, "the rest": 7}, "states_at_the_fermi_level_per_eV_per_atom_of_its_element": {"Ti 3d": 0.96, "Cu 3d": 0.075, "Sn 5s": 0.004, "Sn 5p": 0.061}}, "ground_state": {"method": "r²SCAN", "program": "our DFT code", "energy_above_hull_meV_per_atom": 8, "magnetic_order": "antiferromagnetic", "kind_of_order_is_decided_in_this_method": false}, "notes_on_the_results": {"notes": ["Within 1.5 eV of the Fermi level the density of states, per eV and atom and averaged over about 0.1 eV, is highest (1.43) at +0.45 eV. Within 1.5 eV of the Fermi level it is lowest (0.38) at −0.05 eV.", "The remaining notes are on the crystal's structure and ground state.", "The magnetic order is undecided, since the lowest states are too close to rank with confidence. Only some starts reach its moments, and DFT often gives such a metal moments that the real one lacks, so this one's may not be real."]}, "run_times": {"this_property": ["Our DFT code, r²SCAN single point with density of states (12 atoms, 240 k-points, 1,485-point k-mesh for the density of states, spin-polarised): 67 s on 16 vCPUs (AMD EPYC)."]}}